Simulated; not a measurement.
{"formula": "NaCa2IO6", "space_group": "P2_1/c", "property": "elastic stiffness", "method": {"name": "r²SCAN, from the stresses under strains of about 1% with the atoms relaxed, at 0 K", "program": "dft", "known_error": "In our tests of r²SCAN on semiconductors and insulators without moments, the bulk modulus was typically 6% from the measured one (167 crystals), and the shear modulus 4%, mostly too high (57)."}, "notes": ["The constants are the independent ones, in Voigt's notation, with x along a and y in the plane of a and b.", "The first three moduli are a polycrystal's, as Hill's means of Reuss's and Voigt's bounds, and they give the sound speeds and the Debye temperature. The hydrostatic bulk modulus is a single crystal's, in the limit of zero pressure. The minimum conductivity is Cahill's estimate of what vibrations alone would carry in the same solid fully disordered, at high temperature, and isn't the crystal's.", "An elastically stable crystal can still have unstable vibrations.", "The values leave out spin–orbit coupling.", "The remaining notes are on the crystal's structure and ground state.", "The gap in r²SCAN is typically 20 to 30% too narrow, by our tests."], "values": {"bulk_modulus_GPa": 88.3, "shear_modulus_GPa": 51.7, "young_modulus_GPa": 130, "poisson_ratio": 0.25, "elastically_stable": true, "elastic_constants_GPa": {"C11": 167, "C12": 60.3, "C13": 50.6, "C22": 169, "C23": 53.1, "C33": 136, "C44": 62.2, "C55": 49.3, "C66": 49.0, "C15": -3.2, "C25": -10.9, "C35": 11.1, "C46": -1.8}, "density_g_per_cm3": 4.27, "hydrostatic_bulk_modulus_GPa": 87.6, "bulk_modulus_bounds_GPa": [87.6, 88.9], "shear_modulus_bounds_GPa": [50.8, 52.6], "universal_anisotropy_index": 0.2, "bulk_over_shear_modulus": 1.71, "young_moduli_along_x_y_z_GPa": [137, 134, 108], "linear_compressibilities_along_x_y_z_per_TPa": [3.35, 3.17, 4.89], "longitudinal_sound_speed_km_per_s": 6.07, "transverse_sound_speed_km_per_s": 3.48, "mean_sound_speed_km_per_s": 3.87, "debye_temperature_K": 494, "minimum_lattice_thermal_conductivity_W_per_m_K": 1.3}, "structure": {"cell": {"a": 5.517, "b": 5.797, "c": 9.566, "beta": 124.07}, "sites": [["Na", "2a", 0, 0, 0], ["Ca", "4e", 0.2246, 0.0593, 0.7436], ["I", "2d", 0.5, 0, 0.5], ["O", "4e", 0.1769, 0.1749, 0.4543], ["O", "4e", 0.2636, 0.7333, 0.4276], ["O", "4e", 0.3933, 0.0565, 0.2789]], "relaxed_in": "r²SCAN", "starting_structure": "a calculated one from the Materials Project"}, "ground_state": {"method": "r²SCAN", "program": "dft", "energy_above_hull_meV_per_atom": 0, "magnetic_order": "none"}, "run_times": {"this_property": ["r²SCAN relaxation in a fixed cell for the elastic constants, 9 runs (20 atoms, 72 k-points): from 8 s (2 steps) to 32 s (4 steps) on 16 vCPUs (AMD EPYC), summing to 2.6 min."]}}